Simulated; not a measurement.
{"formula": "BaIn4Ge2", "space_group": "P4_2/mnm", "property": "optical response and colour of a metal", "method": {"name": "r²SCAN", "program": "dft", "known_error": "In our tests on 21 metals, its reflectance near 633 nm missed the measured one by 4 percentage points in the median, but by 19 to 28 in copper, TiN and AuAl₂, and in an earlier test by 38 in VN."}, "notes": ["The spectrum is that of independent particles, without local fields or spin–orbit coupling. The free electrons' damping isn't calculated, but taken as 0.1 eV. The transitions between bands are smeared by 0.1 eV, and their lifetimes, which would smooth peaks and dips, are left out.", "A reflectance is a flat surface's at normal incidence, and the colour is that of its mirror reflection in daylight. They and ε are means over polarisations. The film is free-standing and has that mean ε, and the sunlight is AM1.5G. The sphere is far smaller than the wavelength, and a value for a range is a mean over photon energy.", "The lowest plasmon is taken as the first energy at which ε₁ rises through zero with an ε₂ under 2, or under 5 if that zero is sharp. The strongest peak of energy loss can lie far higher. Over 8 eV ε₁ often grazes zero, so the plasmon can be many eV wide, and another zero could have counted. Its energy hasn't been tested against measurement."], "values": {"unscreened_plasma_energy_of_free_electrons_eV": 4.2, "least_unscreened_plasma_energy_over_polarisations_eV": 3.64, "polarisation_of_plasmon_and_onset": "along c", "lowest_plasmon_eV": 11.24, "interband_onset_eV": null, "reflectance_percent": {"450 nm": 73, "550 nm": 73, "633 nm": 75, "650 nm": 76}, "permittivity_at_633_nm": {"ε1": -22, "ε2": 27}, "interband_ε2": {"0.5 eV": 128, "0.75 eV": 81, "1 eV": 58, "1.25 eV": 50, "1.5 eV": 48, "2 eV": 26, "3 eV": 11, "5 eV": 4.1}, "plasmonic_quality_−ε1/ε2_at_633_nm": 0.81, "colour_CIELAB": {"L*": 89, "a*": 0, "b*": 1, "C*": 1}, "sunlight_absorbed_by_an_opaque_piece_percent": 26, "daylight_through_a_10_nm_film_percent": 15, "width_of_hyperbolic_range_eV": 0.0, "absorption_of_a_small_sphere_in_water_um2_per_um3": {"400 to 700 nm": 10, "700 to 1350 nm": 2.6}, "mean_interband_ε2_from_800_to_2500_nm": 67}, "structure": {"cell": {"a": 8.918, "c": 4.762}, "sites": [["Ba", "2a", 0, 0, 0], ["In", "8i", 0.1626, 0.5813, 0], ["Ge", "4f", 0.2833, 0.2833, 0]], "relaxed_in": "r²SCAN", "starting_structure": "a calculated one from the Alexandria database"}, "ground_state": {"method": "r²SCAN", "program": "dft", "energy_above_hull_meV_per_atom": 138, "magnetic_order": "none"}, "notes_on_the_results": {"notes": ["The free electrons' plasma energy is 4.20 eV (3.6 across c and 5.1 along c). The plasmon is given for light polarised along c, where the crystal conducts best. With the transitions between bands, the lowest plasmon lies at 11.24 eV, where that polarisation's ε₁ rises through zero and ε₂, with the free electrons' part, is 0.20.", "For light polarised along c, the ε₂ of the transitions between bands is already over 1 at 0.3 eV, the lowest energy that is looked at, so no onset is given. A clear window, in which it stays under 1 just above the plasmon, is looked for only where the plasmon lies under 5 eV.", "The absorption of a small sphere of it in water has no strong, clear peak between 0.5 and 5 eV, but rises to 106 μm² per μm³ by 5 eV. The sphere's plasmon needs ε₁ near −3.5 and a small ε₂."]}, "run_times": {"this_property": ["r²SCAN single point with independent-particle optics (14 atoms, 160 k-points, 80-point k-mesh for the optics, 206 bands, k·p interpolation between the k-points): 2.1 min on 4 vCPUs (Intel Xeon)."]}}